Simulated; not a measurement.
{"formula": "BiInS3", "space_group": "Pnma", "property": "point defect", "of": {"defect": "V on In's site"}, "method": {"name": "HSE06 supercell at one k-point, with the atoms held where r²SCAN+rVV10 left them after a search in PBEsol, and corrected for its size", "program": "VASP 6.6.1, with our DFT code for the band gap and the permittivities, and pydefect 0.10.1 for the correction", "known_error": "Twelve levels of V to Ni in five semiconductors, none an oxide or halide, lay 0.2 eV too near the valence band on average and up to 0.75."}, "notes": ["Charges from +2 to −4 were calculated, in a supercell of 60 atoms whose images lie 10.1 Å apart. There, at one mean-value k-point, away from Γ, VASP relaxed 35 defect structures with PBEsol, and then, with r²SCAN+rVV10, the best at each charge that the defect held. A relaxation stops, often at its first step in the second functional, once it is predicted to gain under 4 meV more in the first or 8 meV in the second, and that gain is counted. One that runs out of steps may have up to 50 meV left. The size correction (after Kumagai and Oba) uses a static permittivity of 18 to 35 by axis.", "Only the nearest neighbours are listed, so longer bonds may be left out.", "The remaining notes are on the crystal's structure and ground state.", "Without spin–orbit coupling, the gap in r²SCAN+rVV10 of a compound of Pb, Bi or Po can be far wider than the real one, as it is in PbTe and Bi₂Te₃.", "With spin–orbit coupling a gap in r²SCAN+rVV10 is usually too narrow, so it needn't be nearer the real one than the gap without."], "caution": "Some of these results are doubtful; see the notes after them.", "structure": {"cell": {"a": 9.333, "b": 3.903, "c": 13.11}, "sites": [["Bi", "4c", 0.0166, 0.25, 0.155], ["In", "4c", 0.1571, 0.25, 0.5428], ["S", "4c", 0.1605, 0.25, 0.9776], ["S", "4c", 0.3053, 0.25, 0.7095], ["S", "4c", 0.4965, 0.25, 0.1153]], "relaxed_in": "r²SCAN+rVV10", "starting_structure": "a calculated one from the Alexandria database"}, "values": {"host_band_gap_eV": 2.17, "stable_charges": [2, 1, 0, -1], "transition_levels": [{"charges": "+2/+1", "above_valence_band_eV": 0.28, "below_conduction_band_eV": 1.9}, {"charges": "+1/0", "above_valence_band_eV": 0.47, "below_conduction_band_eV": 1.7}, {"charges": "0/-1", "above_valence_band_eV": 1.66, "below_conduction_band_eV": 0.52}]}, "ground_state": {"method": "r²SCAN+rVV10", "program": "our DFT code", "energy_above_hull_meV_per_atom": 0, "magnetic_order": "none"}, "notes_on_the_results": {"notes": ["VASP then ran HSE06 on four of the defect's structures and on the perfect cell, with the atoms held. Those are the states that were stable in r²SCAN or might become so, and the hybrid hasn't tested any other charge. The valence-band top is the perfect cell's highest level, moved by r²SCAN's step from its k-point to the true top, and the gap of 2.2 eV is HSE06's by our DFT code. These values leave out spin–orbit coupling, which narrows the ground state's gap by 0.32 eV.", "As the Fermi level rises through the gap, the defect's charge goes from +2 to +1, then 0, then −1. (+2/+1) lies 0.28 eV above the valence-band top and 1.90 eV below the conduction-band bottom. (+1/0) lies 0.47 eV above the valence-band top and 1.70 eV below the conduction-band bottom. (0/−1) lies 1.66 eV above the valence-band top and 0.52 eV below the conduction-band bottom.", "Counting from the valence-band top, the study from r²SCAN+rVV10's energies, in the same gap, has (+2/+1) at 0.66 eV; (+1/0) at 0.80 eV; (0/−1) at 1.64 eV.", "At a charge of +2, it has 5 S at 2.15 to 2.42 Å, where In had 6 S at 2.56 to 2.73 Å (of which 1 S is now 3.29 Å away), and lies 0.4 Å off the site. At a charge of +1, with one unpaired electron and 79% of the atoms' spin on one V, it has 5 S at 2.18 to 2.50 Å, where In had 6 S at 2.56 to 2.73 Å (of which 1 S is now 3.17 Å away), and lies 0.4 Å off the site. At a charge of 0, with two unpaired electrons and 89% of the atoms' spin on one V, it has 6 S at 2.43 to 2.55 Å, where In had 6 S at 2.56 to 2.73 Å. At a charge of −1, with three unpaired electrons and 89% of the atoms' spin on one V, it has 6 S at 2.47 to 2.60 Å, where In had 6 S at 2.56 to 2.73 Å.", "Where V has a partly filled d or f shell, its levels are less sure, since its structures and spins are r²SCAN's, and a hybrid too can misplace such a shell. That near the valence-band top, and at so high a charge, (+2/+1) may not lie in the gap at all, given the error of the correction for the cell's size.", "The charge +1 is stable by only 0.09 eV, which is within this method's error, so it may not be stable at all.", "The remaining notes are on the crystal's structure and ground state.", "Learned potentials relaxed some other structures of this formula and put them higher, and DFT didn't calculate them, so one may still be lower."]}, "run_times": {"this_property": ["Our DFT code, r²SCAN single point, 2 runs (20 atoms): 10 s (20 k-points) and 20 s (84 k-points) on 4 vCPUs (AMD EPYC).", "Our DFT code, r²SCAN single point with band energies, 2 runs (20 atoms, 20 k-points): 10 s (bands at 32 k-points) and 13 s (bands at 67 k-points) on 16 vCPUs (AMD EPYC).", "Our DFT code, r²SCAN single point with band energies, 3 runs (20 atoms): from 15 s (20 k-points, bands at 10 k-points) to 16 s (20 k-points, bands at 17 k-points) on 4 vCPUs (AMD EPYC), summing to 46 s.", "Our DFT code, HSE06 single point with band energies (20 atoms, 24 k-points, bands at 3 k-points): 90 s on 32 vCPUs (AMD EPYC).", "Our DFT code, r²SCAN DFPT Γ-point phonons, permittivity and Born charges with their ground state (20 atoms, 36 k-points, further k-points of its own for the field's response): 70 s on 16 vCPUs (AMD EPYC).", "pydefect, finite-size charge corrections, 36 runs: 2 to 3 s each on 4 vCPUs (AMD EPYC), summing to 85 s.", "Its runs, timed or not, include those on the perfect crystal, and the semilocal search for the defect's structures."]}}